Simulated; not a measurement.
{"formula": "Ca2PtB10", "space_group": "Pbam", "property": "plasma frequency and Fermi velocity", "method": {"name": "r²SCAN", "program": "The DFT code and BoltzTraP2 26.3.1", "known_error": "In our tests on 28 metals, its plasma frequencies missed the measured ones by 13% in the median and were mostly too high, most of all in the magnets Fe and FeSn, at 1.7 and 2.6 times the measured."}, "notes": ["BoltzTraP2 interpolated the bands from 892 irreducible k-points. The sums over the Fermi surface are at 300 K, without spin–orbit coupling. The plasma frequency is Drude's, unscreened. All electrons are taken to have one mean free path λ, which isn't calculated. Correlations that make electrons heavier are left out."], "caution": "Some of these results are doubtful; see the notes after them.", "values": {"plasma_frequency_eV": 1.18, "rms_fermi_velocity_1e5_m_per_s": 3.63, "resistivity_times_mean_free_path_1e-16_ohm_m2": 135, "lowest_plasma_frequency_eV": 0.79, "highest_plasma_frequency_eV": 1.47, "resistivity_times_mean_free_path_along_best_axis_1e-16_ohm_m2": 92.0, "resistivity_times_mean_free_path_along_worst_axis_1e-16_ohm_m2": 275}, "structure": {"cell": {"a": 5.717, "b": 11.389, "c": 4.208}, "sites": [["Ca", "4g", 0.202, 0.3643, 0], ["Pt", "2b", 0, 0, 0.5], ["B", "4h", 0.0522, 0.193, 0.5], ["B", "4h", 0.1186, 0.544, 0.5], ["B", "4h", 0.1438, 0.6972, 0.5], ["B", "8i", 0.217, 0.1186, 0.2008]], "relaxed_in": "r²SCAN", "starting_structure": "a calculated one from the Alexandria database"}, "ground_state": {"method": "r²SCAN", "program": "dft", "energy_above_hull_meV_per_atom": 24, "magnetic_order": "none"}, "notes_on_the_results": {"notes": ["The plasma frequency is 1.47 eV along c, 1.17 along b and 0.79 along a, with a root mean square of 1.18. On their own k-mesh, these sums have 0.042 states per eV and atom at the Fermi level.", "The resistivity times λ is 92.0 × 10⁻¹⁶ Ω m² along c, 130 along b and 275 along a, with a harmonic mean of 135.", "In this method it has few carriers, whose number rests on a slight overlap of the bands, so these figures are only rough."]}, "run_times": {"this_property": ["r²SCAN single point with band energies, 7 runs (26 atoms, 180 k-points): from 15 s (bands at 56 k-points) to 35 s (bands at 892 k-points) on 16 vCPUs (AMD EPYC), summing to 2.7 min.", "BoltzTraP2, band interpolation and Boltzmann transport, 4 runs (26 atoms, 4 bands): from 3 s (56 irreducible k-points) to 8 s (892 irreducible k-points) on 4 vCPUs (AMD EPYC), summing to 17 s.", "Together these used 44 vCPU-minutes."]}}